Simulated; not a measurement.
{"formula": "Na2CdMnCl6", "space_group": "R3", "property": "effective masses", "method": {"name": "r²SCAN+U without spin–orbit coupling or phonons, as the bare bands' conductivity masses, averaged over each edge's carriers at 300 K", "program": "The DFT code and BoltzTraP2 26.3.1", "known_error": "We have no test on magnets, whose masses depend strongly on the functional and the U."}, "notes": ["A carrier's mass is the harmonic mean over directions.", "The distance to the next band is the least at one k-point, among the states within 0.1 eV of the edge.", "The masses are averaged over magnetic domains.", "The moments are held in their order, which a real crystal may have lost at 300 K. Another order, even of nearly the same energy, can halve or double a heavy mass.", "These masses can depend strongly on the U, and with the same U two codes differed by a quarter in one of our tests. Real carriers in such a crystal may hop as small polarons, which are left out.", "The remaining notes are on the crystal's structure and ground state.", "In our tests on five chlorides and bromides, the gap in r²SCAN with a U was up to 1.5 eV too narrow.", "r²SCAN+U can choose the wrong magnetic order, or give one to a crystal that really has none."], "structure": {"cell": {"a": 6.776, "c": 17.892}, "sites": [["Na", "3a", 0, 0, 0], ["Na", "3a", 0, 0, 0.4981], ["Cd", "3a", 0, 0, 0.2024], ["Mn", "3a", 0, 0, 0.7013], ["Cl", "9b", 0.0454, 0.707, 0.7743], ["Cl", "9b", 0.0505, 0.3522, 0.2768]], "relaxed_in": "r²SCAN+U (U = 1.7 eV on Mn)", "starting_structure": "a calculated one from the Alexandria database"}, "values": {"electron_mass_mₑ": 0.52, "electron_masses_by_direction_mₑ": {"in the ab plane": 0.56, "along c": 0.46}, "electron_density_of_states_mass_mₑ": 0.51, "effective_density_of_conduction_states_at_300_K_per_cm3": 9.1e+18, "distance_to_the_next_conduction_band_of_its_spin_eV": 0.59, "hole_mass_mₑ": 1.6, "hole_masses_by_direction_mₑ": {"in the ab plane": 1.8, "along c": 1.3}, "hole_density_of_states_mass_mₑ": 2.7, "effective_density_of_valence_states_at_300_K_per_cm3": 1.1e+20, "distance_to_the_next_valence_band_of_its_spin_eV": 0.15}, "ground_state": {"method": "r²SCAN+U", "program": "dft", "energy_above_hull_meV_per_atom": 21, "magnetic_order": "antiferromagnetic"}, "notes_on_the_results": {"notes": ["The magnetic cell is twice as large as the crystal's primitive cell. That folds the bands, so the next band can be the same one, brought from another wavevector."]}, "run_times": {"this_property": ["r²SCAN+U single point with band energies, 7 runs (20 atoms, 108 k-points, spin-polarised): from 48 s (bands at 1 k-point) to 3.3 min (bands at 320 k-points) on 16 vCPUs (Intel Xeon), summing to 16 min.", "BoltzTraP2, band interpolation and Boltzmann transport (20 atoms, 6 bands, 585 irreducible k-points): 24 s on 4 vCPUs (Intel Xeon).", "Together these used 4.3 vCPU-hours."]}}